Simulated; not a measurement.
{"formula": "Cs2UTe3O12", "space_group": "R-3m", "property": "band gap", "method": {"name": "HSE06, without phonons or spin–orbit coupling", "program": "dft", "known_error": "In our tests HSE06 left no gap in two magnets that are measured to have one of about 1 eV or more."}, "notes": ["The calculation keeps the crystal's symmetry, so it could miss a gap that needs orbitals or charges to order, or atoms to pair.", "The remaining notes are on the crystal's structure and ground state.", "A partly filled 5f shell has several states in r²SCAN, and a calculation can end in one that is up to 0.1 eV per atom above the lowest, with another gap and another ranking of the magnetic orders.", "The ground state's moments on uranium are the spins alone, without the orbital moments that spin–orbit coupling brings. The real moments on uranium, and their order, may be quite different, or they may vanish.", "r²SCAN can give a metal moments that are too large, or that the real one lacks, and can choose the wrong order."], "caution": "The crystal's structure or ground state is in some doubt; see the notes after the results.", "structure": {"cell": {"a": 7.365, "c": 18.998}, "sites": [["Cs", "6c", 0, 0, 0.38], ["U", "3a", 0, 0, 0], ["Te", "9d", 0.5, 0, 0.5], ["O", "18h", 0.1295, 0.8705, 0.1842], ["O", "18h", 0.1357, 0.8643, 0.9331]], "relaxed_in": "r²SCAN", "starting_structure": "a calculated one from the Alexandria database"}, "values": {"band_gap_eV": 0.0}, "ground_state": {"method": "r²SCAN", "program": "dft", "energy_above_hull_meV_per_atom": 9, "band_gap_eV": 0.0, "band_gap_with_spin_orbit_eV": 0.0, "magnetic_order": "ferromagnetic", "kind_of_order_is_decided_in_this_method": false}, "notes_on_the_results": {"notes": ["Neither spin has a gap at the Fermi level in HSE06.", "The remaining notes are on the crystal's structure and ground state.", "The magnetic order is undecided, since the lowest states are too close to rank with confidence.", "The ground state's Fermi level lies about 0.9 eV above a gap of about 1.6 eV, with 2 electrons between them for every 18 atoms. r²SCAN puts the filled 5f levels of uranium too high and the empty ones too low, which can close a gap, and then makes its magnetic order unreliable. Such salts are usually insulators, so the real crystal may well have a gap."]}, "run_times": {"this_property": ["HSE06 single point with band energies (18 atoms, 4×4×4 k-mesh, bands at 2 k-points, spin-polarised): 6.0 min on 16 vCPUs (Intel Xeon).", "HSE06 single point with band energies (18 atoms, 4×4×4 k-mesh, bands at 2 k-points, spin-polarised): 2.6 min on 32 vCPUs (Intel Xeon).", "PBEsol+U single point, 3 runs (18 atoms, 2×2×2 k-mesh, spin-polarised): 8 to 11 s each on 4 vCPUs (AMD EPYC), summing to 28 s.", "PBEsol+U search for the lowest filling of the orbitals (18 atoms, 2×2×2 k-mesh, spin-polarised, light settings): 78 s on 4 vCPUs (AMD EPYC).", "Together these used 3.1 vCPU-hours."]}}